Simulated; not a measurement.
{"formula": "Mg4Pt2GeSi", "space_group": "P-6m2", "property": "optical response and colour of a metal", "method": {"name": "r²SCAN", "program": "dft", "known_error": "In our tests on 21 metals, its reflectance near 633 nm missed the measured one by 4 percentage points in the median, but by 19 to 28 in copper, TiN and AuAl₂, and in an earlier test by 38 in VN."}, "notes": ["The spectrum is that of independent particles, without local fields or spin–orbit coupling. The free electrons' damping isn't calculated, but taken as 0.1 eV. The transitions between bands are smeared by 0.1 eV, and their lifetimes, which would smooth peaks and dips, are left out.", "A reflectance is a flat surface's at normal incidence, and the colour is that of its mirror reflection in daylight. They and ε are means over polarisations. The film is free-standing and has that mean ε, and the sunlight is AM1.5G. The sphere is far smaller than the wavelength, and a value for a range is a mean over photon energy.", "The lowest plasmon is taken as the first energy at which ε₁ rises through zero with an ε₂ under 2, or under 5 if that zero is sharp. The strongest peak of energy loss can lie far higher. Over 8 eV ε₁ often grazes zero, so the plasmon can be many eV wide, and another zero could have counted. Its energy hasn't been tested against measurement."], "structure": {"cell": {"a": 4.328, "c": 8.497}, "sites": [["Mg", "2g", 0, 0, 0.335], ["Mg", "2h", "1/3", "2/3", 0.1667], ["Pt", "1a", 0, 0, 0], ["Pt", "1d", "1/3", "2/3", 0.5], ["Ge", "1e", "2/3", "1/3", 0], ["Si", "1f", "2/3", "1/3", 0.5]], "relaxed_in": "r²SCAN", "starting_structure": "a calculated one from the Open Quantum Materials Database"}, "values": {"unscreened_plasma_energy_of_free_electrons_eV": 4.3, "least_unscreened_plasma_energy_over_polarisations_eV": 2.13, "polarisation_of_plasmon_and_onset": "across c", "lowest_plasmon_eV": 15.9, "interband_onset_eV": null, "reflectance_percent": {"450 nm": 48, "550 nm": 51, "633 nm": 50, "650 nm": 50}, "permittivity_at_633_nm": {"ε1": 6.9, "ε2": 19}, "interband_ε2": {"0.5 eV": 16, "0.75 eV": 13, "1 eV": 11, "1.25 eV": 12, "1.5 eV": 13, "2 eV": 19, "3 eV": 12, "5 eV": 8.4}, "colour_CIELAB": {"L*": 76, "a*": -1, "b*": 2, "C*": 2}, "sunlight_absorbed_by_an_opaque_piece_percent": 51, "daylight_through_a_10_nm_film_percent": 25, "width_of_hyperbolic_range_eV": 0.15, "absorption_of_a_small_sphere_in_water_um2_per_um3": {"400 to 700 nm": 14, "700 to 1350 nm": 4.9}, "mean_interband_ε2_from_800_to_2500_nm": 12}, "ground_state": {"method": "r²SCAN", "program": "dft", "energy_above_hull_meV_per_atom": 42, "magnetic_order": "none"}, "notes_on_the_results": {"notes": ["The free electrons' plasma energy is 4.30 eV (5.0 across c and 2.1 along c). The plasmon is given for light polarised across c, where the crystal conducts best. That polarisation's ε₁ first rises through zero at 1.19 eV, but with an ε₂ of 18 that is too damped to count as a plasmon. The lowest zero that is sharp, or has little loss, is the plasmon at 15.90 eV.", "Up to 8 eV, the mean ε₂ of the transitions between bands has local peaks of 19 at 2.0 eV, 13 at 4.1 eV and 6.6 at 7.0 eV. For light polarised across c, the ε₂ of the transitions between bands is already over 1 at 0.3 eV, the lowest energy that is looked at, so no onset is given. A clear window, in which it stays under 1 just above the plasmon, is looked for only where the plasmon lies under 5 eV.", "At 633 nm, depending on the polarisation, it reflects 54% across c and 44% along c, a contrast of 10 points.", "The absorption of a small sphere of it in water has no strong, clear peak between 0.5 and 5 eV, but rises to 61 μm² per μm³ by 5 eV. The sphere's plasmon needs ε₁ near −3.5 and a small ε₂.", "From 0.67 eV to 0.82 eV the crystal is hyperbolic: ε₁ is negative for one polarisation and positive for another, and in both larger in size than ε₂. The loss matters least at 0.69 eV, where ε is −34 + 29i across c and 3.7 + 2.9i along c. Its lower end is set by the positive ε₁, and just beyond it ε is 2.7 + 3.0i along c. Its upper end is set by the negative ε₁, and just beyond it ε is −19 + 20i across c."]}, "run_times": {"this_property": ["r²SCAN single point with independent-particle optics (8 atoms, 500 k-points, 100 bands, k·p interpolation between the k-points): 62 s on 4 vCPUs (AMD EPYC)."]}}